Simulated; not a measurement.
{"formula": "GdN", "space_group": "Fm-3m", "property": "relaxed structure and ground state", "method": {"name": "r²SCAN", "program": "VASP 6.6.1", "in_general": "The crystal is relaxed with density functional theory in VASP, a plane-wave PAW code, using r²SCAN, a meta-GGA functional, with spin. DFT starts from a learned potential's guess (PET-MAD or PET-OMat) where that lies near the starting structure, and from the starting structure too where the guess goes far. A few collinear magnetic orders are tried wherever a moment survives, and the relaxation keeps the starting symmetry unless such an order lowers it. All this is at 0 K, for perfectly ordered crystals, without zero-point energy, spin–orbit coupling, a Hubbard U or long-range dispersion forces. VASP gives the energies, forces and stresses, and our own optimiser moves the atoms and the cell, with the stress corrected for the finite cutoff."}, "values": {"volume_Å3_per_atom": 15.38, "density_g_per_cm3": 9.24, "formation_energy_eV_per_atom": -1.784, "cohesive_energy_eV_per_atom": 6.18, "band_gap_eV": 0.0, "magnetic_order": "ferromagnetic", "net_spin_moment_μB_per_formula_unit": 7.0, "largest_atomic_spin_moment_μB": 6.93}, "structure": {"cell": {"a": 4.974}, "sites": [["Gd", "4a", 0, 0, 0], ["N", "4b", 0.5, 0.5, 0.5]], "relaxed_in": "r²SCAN", "starting_structure": "a measured one from the Crystallography Open Database", "before_relaxation": {"space_group": "Fm-3m", "cell": {"a": 4.999}, "sites": [["Gd", "4a", 0, 0, 0], ["N", "4b", 0.5, 0.5, 0.5]]}}, "measured": ["Measured at an unlisted temperature: a = 4.999 Å (Wyckoff, Crystal Structures, volume 1, 1963; COD 9008638). The relaxed volume is 1.5% smaller."], "notes_on_the_results": {"notes": ["Relaxed GdN: space group Fm-3m, 2 atoms in the primitive cell, 15.38 Å³ per atom, 9.24 g/cm³", "Neighbours: Gd has 6 N at 2.49 Å and 12 Gd at 3.52 Å [GdN₆ octahedron]. N has 6 Gd at 2.49 Å.", "Formation energy: −1.784 eV per atom, from ferromagnetic hcp Gd (space group P6_3/mmc) and N₂ molecules.", "Magnetism: ferromagnetic, with a net moment of 7.00 μB per formula unit (μ₀M = 2.651 T). The pairs that N bridges at over 140° are Gd–N–Gd at 4.97 Å (180°). The moments within atomic spheres, whose radii are about 0.4 of each atom's shortest bond and so grow with it, are Gd 6.93, N −0.13 μB.", "This is the lowest state found from six collinear starts. On the structure relaxed from parallel spins, rougher runs with fewer k-points give the states these energies in meV per Gd, by the share of Gd–Gd pairs that are opposed: parallel, 0; 1/3 at 3.52 Å and 1/3 at 4.98 Å, +6.6; half at 3.52 Å and 2/3 at 4.98 Å, +9.5; half at 3.52 Å and all at 4.98 Å, +9.6. With each relaxed and with the full k-points, the best other state of short period lies 9.3 meV per Gd higher. An order that turns over less often, as with two layers up and two down, or unevenly, as with one spin in four, lies closer to parallel spins, at +6.1 meV per Gd with the full k-points, but isn't counted as the best other state. The gap depends on that small lead: on the k-points of the final runs in r²SCAN, the opposed order at +9.3 meV per Gd has a gap of about 0.4 eV, where this one has none. The list leaves out further states, from +10.5 up.", "Band gap (r²SCAN): none, as the valence and conduction bands overlap, by at least 0.47 eV. The density of states at the Fermi level, averaged over about 0.1 eV, is 0.03 per eV per atom. Its spin polarisation is 100%, in favour of the majority spin. It is a half-metal: the minority spin has a gap of 1.35 eV, with the Fermi level 0.90 eV above the gap's lower edge."]}, "run_times": {"this_calculation": ["VASP, r²SCAN single point, 8 runs (spin-polarised, light settings): from 31 s (2 atoms, 12×12×12 k-mesh) to 3.5 min (8 atoms, 432 k-points) on 16 vCPUs, summing to 15 min.", "VASP, r²SCAN single point (8 atoms, 1,024 k-points, spin-polarised): 3.7 min on 32 vCPUs (Intel Xeon).", "The learned potential PET-OMat, finite-difference Hessian to precondition DFT's relaxation, 4 runs: from 10 s (2 atoms) to 13 s (4 atoms) on 4 vCPUs (Intel Xeon), summing to 44 s.", "VASP, r²SCAN relaxation, 3 runs (spin-polarised, 2 steps): from 97 s (2 atoms, 12×12×12 k-mesh) to 16 min (8 atoms, 1,024 k-points) on 16 vCPUs, summing to 21 min.", "VASP, r²SCAN relaxation, 2 runs (spin-polarised, 2 steps): 77 s (2 atoms, 16×16×16 k-mesh) and 5.4 min (4 atoms, 2,048 k-points) on 32 vCPUs.", "VASP, r²SCAN single point with band energies (2 atoms, 16×16×16 k-mesh, bands at 530 k-points, spin-polarised): 2.6 min on 16 vCPUs (AMD EPYC).", "Together these used 16 vCPU-hours."]}}